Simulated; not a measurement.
{"formula": "Er2Te4O11", "space_group": "C2/c", "property": "band gap", "method": {"name": "HSE06, without phonons or spin–orbit coupling, but for the values that name the coupling", "program": "our DFT code"}, "notes": ["HSE06's band edges were sought on its k-mesh, at points where the ground state's bands lie at or near their edges, and where its own levels pointed to a narrower gap. So a place that symmetry doesn't fix is usually taken from those bands, and is only rough.", "Real 4f levels can lie within the gap, and absorb light below it.", "Coordinates of k are in the reciprocal axes of the conventional cell.", "The remaining notes are on the crystal's structure and ground state.", "Er is calculated as trivalent, with its 4f electrons held in the core, so their moment and levels are left out. Its PAW file is pslibrary's, regenerated with an added f projector that was set by agreement with VASP.", "The ground state's values with spin–orbit coupling are our DFT code's without it, plus the changes that VASP finds in r²SCAN, since our DFT code can't add it with our PAW files that hold 4f electrons in the core."], "values": {"band_gap_eV": 4.62, "gap_type": "indirect", "valence_top_at": "Γ", "conduction_bottom_at": "near k = (1, 0.4, 0)", "least_direct_gap_eV": 4.71, "least_direct_gap_at": "near k = (1, 0.4, 0)", "band_gap_with_spin_orbit_eV": 4.59, "least_direct_gap_with_spin_orbit_eV": 4.68}, "structure": {"cell": {"a": 12.316, "b": 5.091, "c": 16.062, "beta": 105.72}, "sites": [["Er", "8f", 0.1186, 0.2487, 0.0362], ["Te", "8f", 0.1215, 0.2198, 0.6977], ["Te", "8f", 0.1281, 0.2188, 0.3749], ["O", "4e", 0, 0.6512, 0.25], ["O", "8f", 0.0235, 0.0793, 0.5944], ["O", "8f", 0.07, 0.3927, 0.456], ["O", "8f", 0.1467, 0.4426, 0.1659], ["O", "8f", 0.208, 0.0469, 0.9474], ["O", "8f", 0.2462, 0.0624, 0.6256]], "relaxed_in": "r²SCAN", "starting_structure": "a measured one from the Crystallography Open Database"}, "ground_state": {"method": "r²SCAN", "program": "our DFT code", "energy_above_hull_meV_per_atom": 0, "band_gap_eV": 3.81, "band_gap_with_spin_orbit_eV": 3.77, "magnetic_order_without_4f_moments": "none"}, "notes_on_the_results": {"notes": ["The gap with spin–orbit coupling is HSE06's, less the 0.03 eV that the coupling takes from the gap in VASP's r²SCAN on this structure. That is only an estimate. The least direct gap with it is estimated in the same way. The coupling can't be added in our DFT code, since our PAW files with 4f electrons in the core are only scalar-relativistic."], "on_the_method": {"known_error": "In our tests on crystals other than halides to which it gave 4 to 6 eV, HSE06 missed 14 measured band gaps by 0.4 eV on average, nearly always too narrow, and 28 edges of absorption by as much, either way."}}, "run_times": {"this_property": ["Our DFT code, HSE06 single point with band energies (34 atoms, 15 k-points, bands at 10 k-points): 9.1 min on 16 vCPUs (AMD EPYC)."]}}